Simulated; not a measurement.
{"fragment": "cyclo[C(CCH3)CHCHCHCH]", "formula": "C7H7", "face": "CoSi₂(111)", "about": "Part of a network of reactions for the thermal atomic layer deposition of CoSi2 on itself. The slab was cut from the crystal at rev-vdW-DF2's lattice (a = 5.349 Å), and is 10.7 Å thick, with its lowest 50% of atoms held and Si outermost. In rev-vdW-DF2 it had the lowest surface energy of 18 endings of 9 low-index faces that aren't polar, each in its smallest cell, at chemical potentials midway between those of the film's equilibria with its two neighbouring solids. In rev-vdW-DF2's tests of this slab with Cl, CO and an adatom, a finer k-mesh than the energies' moved an energy of adsorption by up to 0.02 eV (1.6%), a wider cell (where the site was the same) by 0.01 eV (1.2%), and more held layers by 0.09 eV (7.5%), where the percentages are of those energies' mean size.", "method": "Plane-wave PAW DFT. rev-vdW-DF2 made the structures and vibrations, from starts that learned potentials proposed, and r²SCAN+rVV10, optB88-vdW and RPBE are single points on those structures. optB88-vdW is close kin to rev-vdW-DF2, so their agreement shows little, and RPBE has no dispersion, so it binds large fragments too weakly. A star marks what is adsorbed. Each fragment is alone in its cell on a clean face, where a film that grows is crowded and rough. Energies are electronic, with no zero-point energy unless they say so. The slab is Co36Si72, with its lowest 54 atoms held, in a cell of 1.12 nm² by 27.5 Å, with a dipole correction. Its k-mesh is 2×2 shifted for structures and 3×3 shifted for energies, which are extrapolated from a Gaussian smearing of 0.2 eV. Each energy had a search for lower electronic states. rev-vdW-DF2's also tested for a magnet, and the other methods have spin only where it found one. Free molecules and solids were relaxed in rev-vdW-DF2 too, in cells and meshes of their own, and each method has one cutoff for them and the slab. Atoms count as bonded within 1.22 times the sum of their covalent radii plus 0.1 Å, and hollows of different stacking aren't told apart. Wavenumbers are with the slab held still, so by the reduced mass the stretch of a bond to one of its atoms is too low, by up to about half where that atom is much the lighter.", "search": "The learned potential PET-MAD relaxed 112 starts, which were made by docking it at random sites. It then tried 96 changes to the lowest. Another learned potential relaxed 144 more starts. DFT relaxed 5 of the proposed structures.", "known_errors": ["Against 9 binding energies of H, O and small molecules on Ru, Rh and Ir, derived from measurements, the mean absolute error was 0.33 eV (29% of the mean size) in rev-vdW-DF2, 0.49 (43%) in r²SCAN+rVV10, 0.33 (29%) in optB88-vdW and 0.29 (25%) in RPBE. In rev-vdW-DF2, all of them were too strong. RPBE's error is mostly that of NH₃ and two alkanes, which it binds too weakly or not at all. In rev-vdW-DF2, 7 differences between them of over 0.2 eV (0.61 on average) were 25% off, and 100% had the right sign. So rev-vdW-DF2 missed our pass mark (0.2 eV and 25%, with differences under 50% off and 85% right in sign). Trends between faces are barely tested. No measured case had a halogen, a precursor or a large ligand, or was on Mo or a compound.", "A random 75 early fragments were searched again, about three times as hard and from another seed. In rev-vdW-DF2 that found a state over 0.1 eV lower (3% of a mean formation energy) in 6 of them, by at most 0.8 eV. The larger ones among them had had about 50 to 65 starts on PET-MAD, where later ones have 112."], "first_starts_that_became_something_else_on_PET-MAD": {"cyclo[C(CCH3)CHCCHCH]* + H*": 1}, "formation_energy_eV": {"reaction": "7 CH4(g) → cyclo[C(CCH3)CHCHCHCH]* + 10.5 H2(g)", "rev-vdW-DF2": 7.38, "r²SCAN+rVV10": 8.11, "optB88-vdW": 7.42, "RPBE": 9.53, "range": "2.15 eV, 27% of their mean size (0.73 eV without RPBE)", "signs": "agree"}, "in_rev-vdW-DF2": {"bonded": "C to 1 Co and 1 Si (×2); C to 1 Si", "bonds_to_the_slab_Å": {"C5–Si(s)": [1.85], "C5–Co(s)": [2.28], "C7–Co(s)": [2.19], "C7–Si(s)": [2.29], "C9–Si(s)": [2.02]}, "own_bonds_Å": {"C1–C5": 1.51, "C5–C6": 1.44, "C6–C7": 1.45, "C7–C9": 1.5, "C9–C11": 1.44, "C6–C13": 1.42, "C11–C13": 1.39}, "bader_charge_e": -1.3, "bader_charges_e": {"C1": 0.03, "C5": -0.78, "C6": -0.01, "C7": -0.27, "C9": -0.46, "C11": -0.01, "C13": -0.05}, "work_function_eV": {"clean": 5.15, "with_it": 4.34}, "d_band_centre_of_the_bonded_atoms_when_clean_eV": -1.26, "largest_move_of_a_slab_atom_Å": 0.19, "wavenumbers_cm-1": "91 104 132 155 193 233 264 278 304 376 480 503 611 668 736 775 792 811 891 903 954 993 1012 1049 1071 1084 1134 1231 1284 1306 1351 1409 1420 1426 1434 2903 2952 2975 2988 3073 3102 3119", "poses_and_their_eV_above_it_on_the_structures_mesh": [["C to 1 Co and 1 Si (×2); C to 1 Si", 0.0], ["C to 1 Co and 1 Si; C to 1 Si", 0.01], ["C to 1 Co and 1 Si (×2); C to 1 Co; C to 1 Si", 0.22], ["C to 1 Co and 1 Si (×2); C to 1 Si; C to 1 Co", 0.23]], "structure_Å": "C1 0.00 0.00 2.49; H2 -1.02 0.32 2.74; H3 0.55 0.88 2.12; H4 0.48 -0.33 3.43; C5 0.00 -1.12 1.48; C6 -0.45 -2.41 1.94; C7 0.21 -3.64 1.54; H8 1.28 -3.72 1.78; C9 -0.68 -4.76 2.02; H10 -0.26 -5.72 2.31; C11 -1.72 -4.12 2.78; H12 -2.54 -4.66 3.26; C13 -1.58 -2.75 2.74; H14 -2.27 -2.03 3.19; Co(s) -0.91 -0.45 -0.50; Si(s) 1.14 -1.42 0.04; Co(s) 0.96 -3.66 -0.51; Si(s) -1.00 -4.87 0.03"}, "run_times": ["a search for a fragment's poses with the learned potential PET-MAD (122 atoms): 846 s on 16 vCPUs (AMD EPYC).", "relaxations with a learned potential, and not DFT (122 atoms): 33 s on one shared H100.", "rev-vdW-DF2 relaxation of a slab, 6 runs (108 to 122 atoms): 32 to 713 s each on 16 vCPUs (AMD EPYC, Intel Xeon).", "rev-vdW-DF2 single point on a slab, with a search for lower electronic states, 4 runs (108 to 122 atoms): 19 to 713 s each on 16 vCPUs (AMD EPYC, Intel Xeon).", "r²SCAN+rVV10 single point on a slab, with a search for lower electronic states, 2 runs (108 to 122 atoms): 115 to 129 s each on 16 vCPUs (AMD EPYC).", "optB88-vdW single point on a slab, with a search for lower electronic states, 2 runs (108 to 122 atoms): 45 to 66 s each on 16 vCPUs (AMD EPYC).", "RPBE single point on a slab, with a search for lower electronic states, 2 runs (108 to 122 atoms): 34 to 50 s each on 16 vCPUs (AMD EPYC).", "rev-vdW-DF2 force constants of an adsorbate by finite differences in the DFT code, 3 runs (122 atoms): 512 to 1,968 s each on 16 vCPUs (AMD EPYC, Intel Xeon)."]}